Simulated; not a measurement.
{"formula": "Pd5Au2Te", "space_group": "I4/mmm", "property": "orbital make-up of the electronic states", "method": {"name": "r²SCAN, with Löwdin's projections of the states", "program": "our DFT code", "known_error": "In our tests on 61 crystals, our DFT code and VASP agreed within 0.05 eV on a centre and 1 point on a share nine times in ten, but another choice of orbitals often changes a share by 10 to 60% of itself, and typically moves a centre by 0.1 eV, or by 0.3 for an early metal's d and 0.7 for a metal's p."}, "notes": ["Our DFT code projects the states on free atoms' orbitals, made orthogonal by Löwdin's method, and our own script averages over energy, so counts and shares are approximate.", "A shell's centre is the mean energy of the middle 80% of its filled states, over all its element's atoms, and its marks are the means around their 10% and 90% points. Its count includes its share of the bonds, so a formally empty shell has one too.", "Energies are from the Fermi level, and states are counted down to −12 eV, or −17 for Te 5s and Te 5p. A shell may have gaps between its marks, so its centre is a mean and needn't be a level. Weight in a distant band can pull a mark far out, and the centre too.", "Densities of states are of both spins, and are converged to about 5%, except beside narrow peaks and in dips. Those at the Fermi level are averaged over about 0.1 eV, so beside a steep edge they take in its tail.", "The rest of the states lies in shells that aren't named, such as most elements' outer s, or in no orbital, as between the atoms. Most metals' empty p shells aren't projected on, so their neighbours' counts and shares take in part of that weight.", "These states are calculated without spin–orbit coupling, which would split Au 5d and Te 5p."], "structure": {"cell": {"a": 4.132, "c": 15.338}, "sites": [["Pd", "2a", 0, 0, 0], ["Pd", "8g", 0, 0.5, 0.1236], ["Au", "4e", 0, 0, 0.2495], ["Te", "2b", 0, 0, 0.5]], "relaxed_in": "r²SCAN", "starting_structure": "a calculated one from the Alexandria database"}, "values": {"filled_shells": {"Pd 4d": {"electrons_per_atom": 9.4, "centre_eV": -2.57, "lower_mark_eV": -4.9, "upper_mark_eV": -0.9}, "Au 5d": {"electrons_per_atom": 9.7, "centre_eV": -4.09, "lower_mark_eV": -5.7, "upper_mark_eV": -1.6}, "Te 5s": {"electrons_per_atom": 1.7, "centre_eV": -12.65, "lower_mark_eV": -13.5, "upper_mark_eV": -4.3}, "Te 5p": {"electrons_per_atom": 3.8, "centre_eV": -5.44, "lower_mark_eV": -6.9, "upper_mark_eV": -1.3}}, "states_at_the_fermi_level_per_eV_per_atom": 0.62, "mean_states_per_eV_per_atom_in_ranges_from_the_fermi_level": {"−1.5 to 0 eV": 1.19, "−0.3 to 0 eV": 0.6, "0 to 0.3 eV": 0.58, "0 to 1.5 eV": 0.36}, "shares_at_the_fermi_level_percent": {"Pd 4d": 58, "Te 5p": 17, "Au 5d": 6, "Te 5s": 2, "the rest": 17}, "states_at_the_fermi_level_per_eV_per_atom_of_its_element": {"Pd 4d": 0.57, "Au 5d": 0.15, "Te 5s": 0.099, "Te 5p": 0.82}}, "ground_state": {"method": "r²SCAN", "program": "our DFT code", "energy_above_hull_meV_per_atom": 29, "magnetic_order": "none"}, "notes_on_the_results": {"notes": ["Within 1.5 eV of the Fermi level the density of states, per eV and atom and averaged over about 0.1 eV, is highest (2.10) at −1.35 eV. Within 1.5 eV of the Fermi level it is lowest (0.24) at +1.00 eV."]}, "run_times": {"this_property": ["Our DFT code, r²SCAN single point with density of states (8 atoms, 9×9×9 k-mesh, 17×17×17 k-mesh for the density of states): 19 s on 16 vCPUs (AMD EPYC)."]}}